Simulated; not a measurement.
{"formula": "Mg14MnGa", "space_group": "Amm2", "property": "magnetic ground state among collinear orders", "method": {"name": "r²SCAN", "program": "dft", "known_error": "On metals of V to Ni other than oxides and halides in our tests, it told rightly whether a magnet has a net moment or is an antiferromagnet in 82 of 96, made strong magnets' net moments 14% too large on average, and gave moments to 13 of 22 that have no magnetic order. Its competing phases and elements may have used any of our builds. Put on one zero, their energies agreed within 0.13 meV per atom in nine of ten, but about one magnetic run in fifty ended in another state."}, "notes": ["The moments are spins alone, and a site's is that within a sphere whose radius is about 0.4 of its atom's shortest bond.", "A label such as Mg6 counts that element's sites, in the structure's order.", "Moments that are too large can reverse the polarisation's sign, as they do in iron.", "In our tests r²SCAN made most magnetic metals' net moments too large, a few by over half. A weak moment can be several times too large, and even a large one may not be real."], "caution": "Some of these results are doubtful; see the notes after them.", "structure": {"cell": {"a": 10.079, "b": 6.265, "c": 10.85}, "sites": [["Mg", "2a", 0, 0, 0.0006], ["Mg", "2a", 0, 0, 0.5001], ["Mg", "4c", 0.254, 0, 0.1665], ["Mg", "4c", 0.2527, 0, 0.6658], ["Mg", "4d", 0, 0.2506, 0.7523], ["Mg", "4e", 0.5, 0.2484, 0.7479], ["Mg", "8f", 0.2617, 0.2489, 0.4201], ["Mn", "2b", 0.5, 0, 0.5033], ["Ga", "2b", 0.5, 0, 0.0018]], "relaxed_in": "r²SCAN", "starting_structure": "a calculated one from the Alexandria database"}, "values": {"magnetic_order": "ferromagnetic", "kind_of_order_is_decided_in_this_method": true, "net_moment_μB_per_formula_unit": 3.99, "magnetisation_T": 0.14, "site_moments_μB": {"Mg6": -0.04, "Mn": 4.24, "Ga": -0.04}, "spin_polarisation_at_fermi_level_percent": -15, "list_of_orders": [{"order": "parallel spins", "energy_meV_per_magnetic_atom": 0}, {"order": "spins opposed in none of the Mn–Mn pairs at 6.25 Å, half at 6.29 Å and none at 10.05 Å", "energy_meV_per_magnetic_atom": 1.6}, {"order": "spins opposed in none of the Mn–Mn pairs at 6.25 Å, none at 6.29 Å and all at 10.05 Å", "energy_meV_per_magnetic_atom": 8.8}, {"order": "spins opposed in none of the Mn–Mn pairs at 6.25 Å, all at 6.29 Å and none at 10.05 Å", "energy_meV_per_magnetic_atom": 24}, {"order": "spins opposed in all of the Mn–Mn pairs at 6.25 Å, half at 6.29 Å and none at 10.05 Å", "energy_meV_per_magnetic_atom": 86}]}, "ground_state": {"method": "r²SCAN", "program": "dft", "energy_above_hull_meV_per_atom": 45}, "notes_on_the_results": {"notes": ["By their coarse meshes of k-points, the list's energies can be several meV off.", "The polarisation is averaged over about 0.1 eV, and is negative since it favours the minority spin.", "This is the lowest state found from seven collinear starts. The list's distances and energies, per Mn, are from rougher runs with fewer k-points, on the structure relaxed from parallel spins. With the two compared states relaxed and with the full k-points, the best other state of short period (spins opposed in none of the pairs at 6.25 Å, none at 6.29 Å and all at 10.05 Å) lies 14.0 meV per Mn higher. An order that turns over less often, as with two layers up and two down, or unevenly, as with one spin in four, lies closer to parallel spins, at +12.1 meV per Mn with the full k-points, but isn't counted as the best other state. The list leaves out further states, from +27 up."]}}